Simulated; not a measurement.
{"formula": "La6BO6N3", "space_group": "Cmcm", "property": "Seebeck coefficient against doping and temperature", "of": {"carriers": "holes"}, "method": {"name": "Boltzmann equation at a constant relaxation time, on r²SCAN's bands with spin–orbit coupling", "program": "The DFT code and BoltzTraP2 26.3.1", "known_error": "In our only tests with gaps over 1 eV in r²SCAN, on three oxides and TiCoSb, whose gaps reach 2.2 eV, it fell short of all 14 measured coefficients, typically by a third. Our checks add no k-points between the lines that a note describes, so a value can occasionally be off by several times what they show, above all where many bands cross near an edge, as in a supercell."}, "notes": ["Each mass is that of one parabolic band with as many holes and the same conductivity or Seebeck coefficient.", "While one sign of carrier conducts, the coefficient depends on how the relaxation time changes with energy, and not on its length. The second set of values has scattering in proportion to the density of states, which in doped crystals missed measurements by more, nearly always falling short, and sometimes had the wrong sign.", "The highest power factor is sought among the dopings of 10¹⁷ to 10²¹ per cm³ that give the coefficient the carriers' own sign, and leave the Fermi level within 0.5 eV of the gap.", "Doping only moves the Fermi level in the static crystal's bands, which is crude at 10²¹ per cm³. Phonon drag and polarons are left out, and whether the crystal can be so doped or so heated isn't calculated.", "The remaining notes are on the crystal's structure and ground state.", "The gap in r²SCAN is typically 20 to 30% too narrow, by our tests."], "caution": "Some of these results are doubtful; see the notes after them.", "values": {"net_doping_per_cm3": [1e+18, 1e+19, 1e+20, 1e+21], "seebeck_coefficient_microvolt_per_K": {"300 K": [676, 478, 280, 74], "600 K": [714, 515, 316, 106], "900 K": [713, 532, 333, 124]}, "seebeck_coefficient_with_scattering_by_density_of_states_microvolt_per_K": {"300 K": [689, 491, 297, 103], "600 K": [739, 541, 342, 129], "900 K": [656, 550, 351, 137]}, "seebeck_coefficient_by_axis_microvolt_per_K": {"a": {"300 K": [681, 482, 284, 75], "600 K": [716, 517, 317, 106], "900 K": [722, 532, 333, 123]}, "b": {"300 K": [595, 397, 200, 30], "600 K": [670, 472, 276, 117], "900 K": [513, 613, 425, 309]}, "c": {"300 K": [587, 388, 187, -34], "600 K": [631, 433, 232, 37], "900 K": [310, 497, 307, 178]}}, "conductivity_over_relaxation_time_1e18_per_ohm_m_s": {"300 K": [0.0089, 0.089, 0.88, 8.1], "600 K": [0.0081, 0.081, 0.81, 7.5], "900 K": [0.0076, 0.075, 0.75, 6.9]}, "conductivity_over_relaxation_time_by_axis_1e18_per_ohm_m_s": {"a": {"300 K": [0.025, 0.25, 2.5, 24], "600 K": [0.024, 0.24, 2.4, 22], "900 K": [0.022, 0.22, 2.2, 20]}, "b": {"300 K": [6.4e-05, 0.00063, 0.0055, 0.022], "600 K": [3.4e-05, 0.00034, 0.0032, 0.021], "900 K": [3.9e-05, 0.00033, 0.0032, 0.032]}, "c": {"300 K": [0.0012, 0.011, 0.1, 0.26], "600 K": [0.00052, 0.0051, 0.048, 0.21], "900 K": [0.00045, 0.0036, 0.034, 0.23]}}, "undoped_seebeck_coefficient_microvolt_per_K": {"900 K": -535}, "undoped_seebeck_coefficient_with_scattering_by_density_of_states_microvolt_per_K": {"900 K": -777}, "undoped_seebeck_coefficient_by_axis_microvolt_per_K": {"a": {"900 K": -326}, "b": {"900 K": -774}, "c": {"900 K": -848}}, "undoped_conductivity_over_relaxation_time_1e18_per_ohm_m_s": {"900 K": 0.0019}, "undoped_conductivity_over_relaxation_time_by_axis_1e18_per_ohm_m_s": {"a": {"900 K": 0.0034}, "b": {"900 K": 0.00014}, "c": {"900 K": 0.0022}}, "undoped_carriers_of_each_sign_per_cm3": {"900 K": 4.5e+16}, "fermi_level_below_the_valence_band_top_eV": {"300 K": [-0.15, -0.09, -0.02, 0.07], "600 K": [-0.33, -0.21, -0.09, 0.07], "900 K": [-0.53, -0.35, -0.17, 0.06]}, "conductivity_mass_in_electron_masses": {"300 K": [3.2, 3.2, 3.2, 3.5], "600 K": [3.5, 3.5, 3.5, 3.7], "900 K": [3.8, 3.8, 3.8, 4.1]}, "seebeck_mass_in_electron_masses": {"300 K": [4.1, 4.1, 4.0, 2.6], "600 K": [2.8, 2.7, 2.7, 1.9], "900 K": [2.1, 2.1, 2.0, 1.6]}, "highest_power_factor_over_relaxation_time_1e10_W_per_m_K2_s": {"300 K": 8.8, "600 K": 12, "900 K": 13}, "doping_at_that_power_factor_per_cm3": {"300 K": 3e+20, "600 K": 4e+20, "900 K": 5e+20}, "seebeck_coefficient_at_that_power_factor_microvolt_per_K": {"300 K": 183, "600 K": 189, "900 K": 193}, "gap_of_these_bands_eV": 1.37}, "structure": {"cell": {"a": 3.671, "b": 25.01, "c": 10.969}, "sites": [["La", "4c", 0, 0.0479, 0.25], ["La", "4c", 0, 0.8009, 0.25], ["La", "8f", 0, 0.1872, 0.0689], ["La", "8f", 0, 0.4322, 0.0659], ["B", "4c", 0, 0.6406, 0.25], ["O", "4a", 0, 0, 0], ["O", "4c", 0, 0.4873, 0.25], ["O", "8f", 0, 0.1235, 0.6069], ["O", "8f", 0, 0.2827, 0.0916], ["N", "4c", 0, 0.6993, 0.25], ["N", "8f", 0, 0.389, 0.6341]], "relaxed_in": "r²SCAN", "starting_structure": "a measured one from the Crystallography Open Database"}, "ground_state": {"method": "r²SCAN", "program": "dft", "energy_above_hull_meV_per_atom": 0, "magnetic_order": "none"}, "notes_on_the_results": {"notes": ["The undoped crystal's own electrons and holes change the coefficient by 10 μV/K or more up to 10¹⁸ per cm³ at 900 K, and the second set's often at heavier doping and lower temperature too. Those values hang on the gap, and on giving electrons and holes the same relaxation time. r²SCAN usually makes a gap too narrow. HSE06 gives these bands a gap of 2.02 eV.", "The bands have a gap of 1.37 eV, against a gap of 1.37 eV without spin–orbit coupling. r²SCAN puts empty f bands too low and filled ones too high, so these results would be unreliable if the narrow f bands of La lay near a band edge, which this calculation doesn't tell.", "The sums count the calculated bands' states within 1.2 eV of the band edges, with BoltzTraP2's limit on the Fermi function's argument (fd._FD_XMAX) set to 60. For the second set, our script finds the mean squared velocity at each energy in bins of 0.005 meV, on up to eight randomly shifted k-meshes.", "BoltzTraP2 interpolated the bands from 348 k-points that symmetry leaves distinct, and misses further points near the edges by about 1 meV. The crystal's lattice planes lie up to 12.5 Å apart, so each k-point near a band edge was put on a line of 16 across the zone, at right angles to those planes. As a check, the sums were repeated with lines of half as many, and with a Fourier series that is smoother from one line to the next, each time with other random shifts. That changes the given tables of Seebeck coefficients and conductivities by 4% or less, with a coefficient's size taken as at least 86 μV/K and at most 500.", "The undoped values hang on the gap, and the coefficient above all on the assumption that electrons and holes have the same relaxation time. At 900 K they hold only for a perfect crystal, since a real one's defects can outnumber so few carriers. At 300 and 600 K so few carriers cross the gap that they aren't given.", "The values without an axis are for grains of all orientations side by side. It can conduct under 5% as well along b and along c as it does at best, so the coefficient there is of little use, and a few carriers of the other sign can set it."]}, "run_times": {"this_property": ["r²SCAN+SOC single point with band energies, 3 runs (32 atoms, 24 k-points): from 64 s (bands at 26 k-points) to 1.7 min (bands at 60 k-points) on 16 vCPUs (AMD EPYC), summing to 3.9 min.", "r²SCAN+SOC single point with band energies, 2 runs (32 atoms, 24 k-points): 6.1 min (bands at 131 k-points) and 12 min (bands at 130 k-points) on 16 vCPUs (Intel Xeon).", "BoltzTraP2, band interpolation and Boltzmann transport, 3 runs (32 atoms, 14 bands): from 12 s to 13 s (both of those: 348 irreducible k-points) on 4 vCPUs (AMD EPYC), summing to 37 s.", "Together these used 5.9 vCPU-hours."]}}